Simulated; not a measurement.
{"formula": "K3AgMn2Br9", "space_group": "P-3m1", "property": "Bader charges", "method": {"name": "r²SCAN+U+rVV10 (U = 1.7 eV on Mn), with Bader's analysis of the density", "program": "our DFT code", "known_error": "In our tests on over 100 crystals, our DFT code's and VASP's mean charges of an element differed by 0.01 e in the median, and by about 0.3 e at most, in perchlorates, where our DFT code's match a calculation with all the electrons."}, "notes": ["Sites are numbered by element in the order of the structure's list, and are given only where an element's atoms differ by 0.05 e or more.", "A Bader charge is not an oxidation state: in a salt it's usually smaller, and in an alloy it also counts how the atoms share the space.", "Our own script averages the atoms' charges, and gives any maximum of the density on a bond between two like atoms of a non-metal or metalloid to those atoms.", "Electrons between the atoms, as in an electride, count as an atom's unless the density has a maximum there.", "The remaining notes are on the crystal's structure and ground state.", "r²SCAN+U+rVV10 can choose the wrong magnetic order, or give one to a crystal that really has none."], "caution": "The crystal's structure or ground state is in some doubt; see the notes after the results.", "structure": {"cell": {"a": 7.483, "c": 9.182}, "sites": [["K", "1a", 0, 0, 0], ["K", "2d", "1/3", "2/3", 0.3426], ["Ag", "1b", 0, 0, 0.5], ["Mn", "2d", "1/3", "2/3", 0.8327], ["Br", "3e", 0.5, 0, 0], ["Br", "6i", 0.1697, 0.8303, 0.6725]], "relaxed_in": "r²SCAN+U+rVV10 (U = 1.7 eV on Mn)", "starting_structure": "a calculated one from the Alexandria database"}, "values": {"mean_charges_e": {"K": 0.89, "Ag": 0.63, "Mn": 1.38, "Br": -0.67}, "charges_of_unlike_sites_e": {"Br1": -0.72, "Br2": -0.65}, "mean_basin_volumes_Å3": {"K": 24.3, "Ag": 17.3, "Mn": 11.4, "Br": 36.9}}, "ground_state": {"method": "r²SCAN+U+rVV10", "program": "our DFT code", "energy_above_hull_meV_per_atom": 48, "magnetic_order": "ferromagnetic"}, "notes_on_the_results": {"notes": ["The remaining notes are on the crystal's structure and ground state.", "The Mn ions lie on a symmetry axis and, by a rough count from the net moment, may have their d level partly filled, and no run started from a Jahn–Teller distortion that alternates from ion to ion. So r²SCAN+U+rVV10 could have missed a gap that needs such a distortion, or an order of the orbitals or charges.", "The ground state's Fermi level lies about 0.6 eV below a gap of about 1.8 eV, with 1 hole between them for every 15 atoms.", "The crystal comes out as a metal with its U, which suits insulators: a U favours moments, and an order of charges or orbitals that would open a gap can be missed."]}, "run_times": {"this_property": ["Our DFT code, r²SCAN+U+rVV10 single point with Bader charges (15 atoms, 288 k-points, spin-polarised): 54 s on 16 vCPUs (Intel Xeon)."]}}